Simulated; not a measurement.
{"formula": "C11H18N4O2S2", "space_group": "P-1", "property": "effective masses", "method": {"name": "r²SCAN+rVV10 without spin–orbit coupling or phonons, as the bare bands' conductivity masses, averaged over each edge's carriers at 300 K", "program": "The DFT code and BoltzTraP2 26.3.1"}, "notes": ["A carrier's mass is the harmonic mean over directions.", "The distance to the next band is the least at one k-point, among the states within 0.1 eV of the edge.", "A density-of-states mass gives the effective density of states at 300 K, and can lie under the conductivity mass where a band isn't parabolic.", "Values are capped at 50 mₑ. A heavier mass is only rough, and the interpolation's noise can make it far too light.", "Coordinates of k are in the reciprocal axes of the conventional cell.", "The remaining notes are on the crystal's structure and ground state.", "In a crystal of molecules, the gap in r²SCAN+rVV10 was typically 35 to 45% narrower than by G₀W₀ in our tests."], "structure": {"cell": {"a": 7.933, "b": 9.023, "c": 9.999, "alpha": 81.01, "beta": 82.85, "gamma": 66.6}, "sites": [["C", "2i", 0.0021, 0.1024, 0.2922], ["C", "2i", 0.0203, 0.2212, 0.0478], ["C", "2i", 0.0745, 0.8408, 0.8452], ["C", "2i", 0.1293, 0.3337, 0.8501], ["C", "2i", 0.2101, 0.5968, 0.1127], ["C", "2i", 0.2571, 0.0486, 0.4222], ["C", "2i", 0.2632, 0.4187, 0.4269], ["C", "2i", 0.284, 0.64, 0.2287], ["C", "2i", 0.2879, 0.236, 0.9392], ["C", "2i", 0.2857, 0.108, 0.1825], ["C", "2i", 0.4705, 0.3652, 0.3976], ["H", "2i", 0.0373, 0.9698, 0.3136], ["H", "2i", 0.1032, 0.8423, 0.6287], ["H", "2i", 0.0909, 0.4654, 0.8459], ["H", "2i", 0.1575, 0.3006, 0.7474], ["H", "2i", 0.1679, 0.0825, 0.5137], ["H", "2i", 0.2079, 0.4748, 0.1392], ["H", "2i", 0.2044, 0.3631, 0.3659], ["H", "2i", 0.2288, 0.3872, 0.5337], ["H", "2i", 0.3037, 0.5942, 0.0227], ["H", "2i", 0.2852, 0.7614, 0.2019], ["H", "2i", 0.3007, 0.9165, 0.4204], ["H", "2i", 0.3347, 0.9795, 0.1635], ["H", "2i", 0.3696, 0.118, 0.9035], ["H", "2i", 0.3776, 0.2984, 0.9498], ["H", "2i", 0.3794, 0.0742, 0.4268], ["H", "2i", 0.4059, 0.1349, 0.1925], ["H", "2i", 0.4635, 0.6264, 0.5161], ["H", "2i", 0.4671, 0.7595, 0.6279], ["O", "2i", 0.2774, 0.9539, 0.76], ["O", "2i", 0.2805, 0.8628, 0.976], ["N", "2i", 0.0242, 0.7091, 0.0805], ["N", "2i", 0.1613, 0.1417, 0.3026], ["N", "2i", 0.1897, 0.2119, 0.0684], ["N", "2i", 0.2164, 0.8845, 0.8624], ["S", "2i", 0.1567, 0.6381, 0.3915], ["S", "2i", 0.4792, 0.5044, 0.7478]], "relaxed_in": "r²SCAN+rVV10", "starting_structure": "a measured one from the Crystallography Open Database"}, "values": {"electron_mass_mₑ": 15, "electron_masses_by_direction_mₑ": {"at 10° from the normal to the ac plane": 6.7, "at 7° from a": 21, "normal to the ab plane": "over 50"}, "electron_density_of_states_mass_mₑ": 11, "effective_density_of_conduction_states_at_300_K_per_cm3": 9.7e+20, "conduction_bottom_at": "near k = (0.25, 0.42, −0.07)", "distance_to_the_next_conduction_band_eV": 0.16, "hole_mass_mₑ": 5.3, "hole_masses_by_direction_mₑ": {"at 20° from [1−1−1]": 4.0, "at 17° from [111]": 4.3, "at 14° from [01−1]": 12}, "hole_density_of_states_mass_mₑ": 5.3, "effective_density_of_valence_states_at_300_K_per_cm3": 3e+20, "valence_top_at": "zone-boundary point k = (0, 0, 0.5)", "distance_to_the_next_valence_band_eV": 0.01}, "ground_state": {"method": "r²SCAN+rVV10", "program": "dft", "energy_above_hull_meV_per_atom": 284, "magnetic_order": "none"}, "notes_on_the_results": {"notes": ["Electrons, whose edge lies at a point near k = (0.25, 0.42, −0.07): 6.72 mₑ at 10° from the normal to the ac plane, 20.6 at 7° from a and 390 normal to the ab plane, with a harmonic mean of 15.0. Their density-of-states mass, with all bands and valleys, is 11.4 mₑ. At the edge's own wavevector, the next band lies 0.29 eV higher. Among the states within 0.1 eV of the edge, that vertical distance falls to about 0.16 eV.", "The remaining notes are on the crystal's structure and ground state.", "Its volume ends 7% smaller than in the measured structure from which it began. The calculation leaves out thermal and zero-point expansion."], "on_the_method": {"known_error": "We have no test on crystals of molecules or on bands as narrow as its electrons' and holes', whose masses depend strongly on the functional, and whose real carriers often hop as small polarons."}}, "run_times": {"this_property": ["r²SCAN+rVV10 single point with band energies, 6 runs (74 atoms, 18 k-points): from 7 s (bands at 1 k-point) to 96 s (bands at 320 k-points) on 16 vCPUs, summing to 4.2 min.", "BoltzTraP2, band interpolation and Boltzmann transport (74 atoms, 8 bands, 415 irreducible k-points): 6 s on 4 vCPUs (AMD EPYC).", "Together these used 67 vCPU-minutes."]}}